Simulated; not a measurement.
{"formula": "ZnSnP2O7", "space_group": "P-1", "property": "electric field gradients and quadrupole couplings", "method": {"name": "r²SCAN", "program": "dft", "known_error": "In our tests on 74 crystals, 83 quadrupole couplings of various elements lay typically 10% from the measured ones, and within 25% four times in five, though small ones can be far off."}, "notes": ["The gradients are for atoms at rest. Vzz is the tensor's principal value of largest size. A coupling is the size of eQVzz/h, for the isotope's tabulated quadrupole moment Q (Stone, IAEA, INDC(NDS)-0833, 2021). A site's number counts its element's sites in the structure's order.", "Spin–orbit coupling is left out, which can move the gradients at and beside Sn. In our tests it moved some heavy elements' by next to nothing, and Bi's in Bi₂Se₃ by over half.", "The remaining notes are on the crystal's structure and ground state.", "The gap in r²SCAN is typically 20 to 30% too narrow, by our tests."], "caution": "Some of these results are doubtful; see the notes after them.", "structure": {"cell": {"a": 6.676, "b": 6.627, "c": 6.896, "alpha": 87.35, "beta": 81.29, "gamma": 65.32}, "sites": [["Zn", "2i", 0.1002, 0.3345, 0.3136], ["Sn", "2i", 0.2406, 0.8968, 0.843], ["P", "2i", 0.2491, 0.7649, 0.3827], ["P", "2i", 0.328, 0.3376, 0.8708], ["O", "2i", 0.1124, 0.624, 0.4182], ["O", "2i", 0.1161, 0.9976, 0.3102], ["O", "2i", 0.1416, 0.5659, 0.854], ["O", "2i", 0.3211, 0.1685, 0.7352], ["O", "2i", 0.3463, 0.2655, 0.0845], ["O", "2i", 0.3644, 0.7656, 0.5553], ["O", "2i", 0.4428, 0.6354, 0.205]], "relaxed_in": "r²SCAN", "starting_structure": "a calculated one from the Materials Project"}, "values": {"sites": {"Zn": {"Vzz_1e21_V_per_m2": -4.31, "asymmetry": 0.62, "Vzz_axis": "towards a neighbouring O", "isotope": "67Zn", "quadrupole_coupling_size_MHz": 12.7, "highest_NQR_line_MHz": 3.58}, "Sn": {"Vzz_1e21_V_per_m2": -20.7, "asymmetry": 0.95}, "P1": {"Vzz_1e21_V_per_m2": 4.9, "asymmetry": 0.26}, "P2": {"Vzz_1e21_V_per_m2": 5.32, "asymmetry": 0.17}, "O1": {"Vzz_1e21_V_per_m2": 10.1, "asymmetry": 0.7, "isotope": "17O", "quadrupole_coupling_size_MHz": 6.28, "highest_NQR_line_MHz": 1.74}, "O2": {"Vzz_1e21_V_per_m2": 9.66, "asymmetry": 0.54, "isotope": "17O", "quadrupole_coupling_size_MHz": 5.98, "highest_NQR_line_MHz": 1.71}, "O3": {"Vzz_1e21_V_per_m2": 9.33, "asymmetry": 0.43, "isotope": "17O", "quadrupole_coupling_size_MHz": 5.77, "highest_NQR_line_MHz": 1.67}, "O4": {"Vzz_1e21_V_per_m2": 8.55, "asymmetry": 0.31, "isotope": "17O", "quadrupole_coupling_size_MHz": 5.29, "highest_NQR_line_MHz": 1.56}, "O5": {"Vzz_1e21_V_per_m2": 9.71, "asymmetry": 0.55, "isotope": "17O", "quadrupole_coupling_size_MHz": 6.01, "highest_NQR_line_MHz": 1.71}, "O6": {"Vzz_1e21_V_per_m2": 10.4, "asymmetry": 0.46, "isotope": "17O", "quadrupole_coupling_size_MHz": 6.42, "highest_NQR_line_MHz": 1.85}, "O7": {"Vzz_1e21_V_per_m2": 13.4, "asymmetry": 0.46, "isotope": "17O", "quadrupole_coupling_size_MHz": 8.31, "highest_NQR_line_MHz": 2.4}}}, "ground_state": {"method": "r²SCAN", "program": "dft", "energy_above_hull_meV_per_atom": 53, "magnetic_order": "none"}, "notes_on_the_results": {"notes": ["Where the asymmetry is near 1, Vzz's sign and axis say little.", "The remaining notes are on the crystal's structure and ground state.", "Another structure of this formula, one from the Materials Project in space group P2_1/c, lies 21 meV per atom below the crystal."]}, "run_times": {"this_property": ["r²SCAN single point with electric field gradients (22 atoms, 180 k-points): 20 s on 16 vCPUs (Intel Xeon)."]}}